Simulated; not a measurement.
{"formula": "RhAsTe", "space_group": "P2_13", "property": "effective masses", "method": {"name": "r²SCAN without spin–orbit coupling or phonons, as the bare bands' conductivity masses, averaged over each edge's carriers at 300 K", "program": "The DFT code and BoltzTraP2 26.3.1", "known_error": "We have no test on the edges of a gap that may lie between d levels, whose masses depend strongly on the functional."}, "notes": ["The distance to the next band is the least at one k-point, among the states within 0.1 eV of the edge.", "Spin–orbit coupling on its heavy atoms can change the masses markedly.", "Coordinates of k are in the reciprocal axes of the conventional cell."], "caution": "The crystal's structure or ground state is in some doubt; see the notes after the results.", "structure": {"cell": {"a": 6.204}, "sites": [["Rh", "4a", 0.2608, 0.2608, 0.2608], ["As", "4a", 0.8721, 0.8721, 0.8721], ["Te", "4a", 0.6281, 0.6281, 0.6281]], "relaxed_in": "r²SCAN", "starting_structure": "a calculated one from the Alexandria database"}, "values": {"electron_mass_mₑ": 1.4, "electron_density_of_states_mass_mₑ": 4.7, "effective_density_of_conduction_states_at_300_K_per_cm3": 2.6e+20, "conduction_bottom_at": "near k = (0.13, 0, 0.1)", "distance_to_the_next_conduction_band_eV": 0.0, "hole_mass_mₑ": 0.32, "hole_density_of_states_mass_mₑ": 1.7, "effective_density_of_valence_states_at_300_K_per_cm3": 5.5e+19, "valence_top_at": "near k = (0.37, 0.35, 0)", "distance_to_the_next_valence_band_eV": 0.32}, "ground_state": {"method": "r²SCAN", "program": "dft", "energy_above_hull_meV_per_atom": 8, "magnetic_order": "none"}, "notes_on_the_results": {"notes": ["The conduction band comes within 0.02 eV of its bottom at a point near k = (0.08, 0.08, 0.08) too.", "The remaining notes are on the crystal's structure and ground state.", "The crystal lies 8 meV per atom above another structure of this formula, one built by analogy in space group Pbca.", "Without spin–orbit coupling, a narrow gap in r²SCAN of a compound of Sb, Te, Hg or Tl can be too wide as well as too narrow."]}, "run_times": {"this_property": ["r²SCAN single point with band energies, 2 runs (12 atoms, 5×5×5 k-mesh): 10 s (bands at 2 k-points) and 18 s (bands at 22 k-points) on 4 vCPUs (AMD EPYC).", "r²SCAN single point with band energies, 5 runs (12 atoms, 5×5×5 k-mesh): from 16 s (bands at 139 k-points) to 34 s (bands at 320 k-points) on 16 vCPUs (AMD EPYC), summing to 2.2 min.", "BoltzTraP2, band interpolation and Boltzmann transport (12 atoms, 8 bands, 612 irreducible k-points): 13 s on 4 vCPUs (AMD EPYC).", "Together these used 38 vCPU-minutes."]}}